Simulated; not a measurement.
{"formula": "SrMg6Sn6", "space_group": "Immm", "property": "orbital make-up of the electronic states", "method": {"name": "r²SCAN, with Löwdin's projections of the states", "program": "our DFT code", "known_error": "In our tests on 61 crystals, our DFT code and VASP agreed within 0.05 eV on a centre and 1 point on a share nine times in ten, but another choice of orbitals often changes a share by 10 to 60% of itself, and typically moves a centre by 0.1 eV, or by 0.3 for an early metal's d and 0.7 for a metal's p."}, "notes": ["Our DFT code projects the states on free atoms' orbitals, made orthogonal by Löwdin's method, and our own script averages over energy, so counts and shares are approximate.", "A shell's centre is the mean energy of the middle 80% of its filled states, over all its element's atoms, and its marks are the means around their 10% and 90% points. Its count includes its share of the bonds, so a formally empty shell has one too.", "Energies are from the Fermi level, and states are counted down to −17 eV. A shell may have gaps between its marks, so its centre is a mean and needn't be a level. Weight in a distant band can pull a mark far out, and the centre too.", "Densities of states are of both spins, and are converged to about 5%, except beside narrow peaks and in dips. Those at the Fermi level are averaged over about 0.1 eV, so beside a steep edge they take in its tail.", "The rest of the states lies in shells that aren't named, such as most elements' outer s, or in no orbital, as between the atoms. Most metals' empty p shells aren't projected on, so their neighbours' counts and shares take in part of that weight.", "The empty d shell of Sr is projected on for the shares, and not for the counts.", "The d shell of Sr is wide enough to take in part of the neighbours' states, so its weight at the Fermi level can be too high.", "These states are calculated without spin–orbit coupling, which would split Sn 5p.", "The remaining notes are on the crystal's structure and ground state.", "r²SCAN puts grey tin, the reference for Sn, about 0.1 eV per atom too far below white tin, the metal (against the real difference in Mehl et al., arXiv:2010.07168). So a metal's formation energy can be about 0.1 eV too high for each Sn atom, as our fit to measured intermetallics also finds, with a wide scatter. That changes its energy above the hull only where elemental Sn is a competing phase."], "structure": {"cell": {"a": 6.284, "b": 9.479, "c": 11}, "sites": [["Sr", "2a", 0, 0, 0], ["Mg", "4h", 0, 0.2217, 0.5], ["Mg", "8k", 0.25, 0.25, 0.25], ["Sn", "4g", 0, 0.3482, 0], ["Sn", "4i", 0, 0, 0.3101], ["Sn", "4j", 0.5, 0, 0.1473]], "relaxed_in": "r²SCAN", "starting_structure": "a calculated one from the Alexandria database"}, "values": {"filled_shells": {"Sn 5s": {"electrons_per_atom": 1.7, "centre_eV": -7.31, "lower_mark_eV": -9.1, "upper_mark_eV": -3.0}, "Sn 5p": {"electrons_per_atom": 3.5, "centre_eV": -2.46, "lower_mark_eV": -5.3, "upper_mark_eV": -0.5}}, "states_at_the_fermi_level_per_eV_per_atom": 0.45, "mean_states_per_eV_per_atom_in_ranges_from_the_fermi_level": {"−1.5 to 0 eV": 0.4, "−0.3 to 0 eV": 0.42, "0 to 0.3 eV": 0.38, "0 to 1.5 eV": 0.39}, "shares_at_the_fermi_level_percent": {"Sn 5p": 71, "Sr 4d": 7, "Sn 5s": 5, "the rest": 16}, "states_at_the_fermi_level_per_eV_per_atom_of_its_element": {"Sr 4d": 0.43, "Sn 5s": 0.053, "Sn 5p": 0.7}}, "ground_state": {"method": "r²SCAN", "program": "our DFT code", "energy_above_hull_meV_per_atom": 119, "magnetic_order": "none"}, "notes_on_the_results": {"notes": ["Within 1.5 eV of the Fermi level the density of states, per eV and atom and averaged over about 0.1 eV, is highest (0.58) at the upper end of that range. Within 1.5 eV of the Fermi level it is lowest (0.31) at −0.55 eV."]}, "run_times": {"this_property": ["Our DFT code, r²SCAN single point with density of states, 2 runs (13 atoms, 7×7×7 k-mesh, 12×12×12 k-mesh for the density of states): 85 s to 2.0 min each on 16 vCPUs (Intel Xeon).", "Of these, the runs added for the analysis of the shells (methods run: r²SCAN) used 23 vCPU-minutes.", "Of these, the runs added for the analysis of the Fermi level (methods run: r²SCAN) used 33 vCPU-minutes.", "A calculation may also rest on runs that weren't added for it."]}}